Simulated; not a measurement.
{"material": "amorphous Si₅₂La₂₅Mg₂₃ oxide", "nominal_atomic_percent": {"La": 9.45, "Mg": 8.7, "O": 62.19, "Si": 19.66}, "how_its_cells_were_made": "The learned potential PET-MAD-S 1.6 cooled 6 melts of about 102 atoms (starting temperature 3800 to 4400 K) at 83 to 97 K/ps, with its pressure corrected to DFT's, to 45% of their starting temperature, and then to 300 K in a few ps. VASP, in r²SCAN+rVV10 without spin, then relaxed each glass's atoms and volume at 0 K. Springs kept the hot anions from pairing. So fast a quench leaves more disorder than a real glass has, and the composition may really crystallise or unmix.", "cell": "Number 2 of 6. One cell's values scatter about the glass's.", "atoms_in_the_cell": {"La": 10, "Mg": 9, "O": 64, "Si": 20}, "structure": {"method": "A learned potential's quench, last relaxed in r²SCAN+rVV10 by our DFT code.", "cubic_cell_side_angstrom": 11.262, "positions_angstrom": {"La": [[9.17, 0.66, 4.39], [4.29, 1.2, 1.25], [0.57, 9.23, 1.98], [1.63, 0.08, 7.14], [0.02, 3.53, 9.33], [7.6, 4.23, 7.56], [5.47, 7.03, 4.56], [3.66, 6.64, 10.32], [5.58, 3.47, 4.52], [7.23, 10.24, 0.95]], "Mg": [[4.34, 5.52, 7.14], [3.01, 9.66, 4.77], [3.4, 10.04, 10.3], [9.64, 4.78, 1.52], [7.4, 5.08, 10.94], [2.93, 6.39, 2.62], [10.47, 9.74, 9.26], [10.62, 4.02, 4.38], [0.91, 6.23, 7.85]], "O": [[2.94, 6.92, 4.66], [2.69, 9.64, 2.81], [8.89, 4.37, 5.45], [6.04, 5.16, 6.14], [8.14, 0.88, 6.71], [0.88, 1.37, 9.39], [2.95, 9.31, 6.71], [4.48, 2.17, 9.23], [9.77, 9.09, 5.46], [8.29, 3.58, 0.96], [5.89, 3.24, 1.92], [4.44, 7.63, 2.35], [4.18, 4.89, 2.68], [10.61, 0.92, 6.5], [7.42, 10.36, 3.36], [1.08, 5.03, 4.83], [10.62, 2.51, 3.14], [11.16, 4.58, 0.33], [3.06, 8.73, 0.45], [2.87, 0.35, 5.16], [7.78, 6.02, 9.19], [3.33, 11.22, 8.69], [4.03, 8.58, 9.11], [9.52, 7.99, 9.84], [5.88, 0.22, 7.96], [2.77, 6.79, 7.82], [4.43, 4.82, 8.97], [0.48, 7.28, 5.95], [2.21, 5.97, 0.89], [8.77, 6.26, 0.51], [0.36, 10.32, 10.76], [2.51, 0.37, 0.08], [10.23, 5.86, 8.28], [8.21, 6.98, 4.97], [1.63, 2.58, 5.14], [9.27, 8.91, 1.03], [0.92, 9.74, 4.99], [0.22, 1.55, 0.66], [0.16, 9.32, 7.58], [11.22, 7.26, 0.44], [4.99, 9.42, 4.37], [6.59, 3.61, 9.85], [9.44, 2.63, 8.24], [1.66, 1.23, 2.84], [5.01, 10.17, 1.63], [7.04, 1.15, 1.11], [3.91, 2.08, 3.51], [5.67, 5.66, 0.47], [9.44, 11.25, 8.84], [1.28, 5.82, 9.8], [1.19, 4.21, 7.29], [8.61, 7.85, 7.45], [5.18, 11.17, 10.49], [4.24, 3.6, 0.1], [7.77, 2.27, 3.39], [6.14, 2.53, 6.68], [0.9, 7.17, 3.19], [3.51, 4.27, 5.86], [4.94, 7.48, 6.8], [6.99, 5.25, 3.59], [6.16, 0.38, 5.25], [10.6, 11.25, 2.61], [9.7, 5.41, 3.32], [7.18, 9.23, 5.7]], "Si": [[9.04, 6.87, 8.68], [4.99, 4.5, 1.35], [1.95, 4.01, 5.88], [8.42, 5.46, 4.31], [7.41, 2.56, 1.83], [5.0, 3.57, 9.82], [6.52, 0.99, 6.72], [0.83, 5.87, 0.1], [9.49, 1.07, 7.69], [3.68, 8.16, 7.55], [0.98, 0.57, 10.81], [3.86, 9.04, 1.85], [0.12, 1.39, 2.29], [9.6, 7.58, 0.21], [0.05, 8.9, 6.03], [1.34, 6.69, 4.66], [2.55, 1.56, 4.18], [4.76, 0.58, 9.08], [8.45, 8.27, 5.92], [6.37, 10.16, 4.59]]}}, "density": {"method": "The volume that VASP's r²SCAN+rVV10 gave after the learned potential's quench.", "known_error": "It was 4% from the measured density (root mean square) in 45 oxide glasses and dense films.", "g_per_cm3": 3.71}, "thermal_conductivity": {"method": "Calculated by the harmonic theory of Allen and Feldman, in r²SCAN+rVV10 without spin, by our plane-wave PAW DFT code. That relaxed the cell's atoms again at its volume, to 0.003 eV/Å, and found its force constants by perturbation theory, at 500 eV and Γ. They were interpolated to 4×4×4 wavevectors, with the long-ranged forces of the Born charges. A mode's diffusivity sums its couplings to the others by the heat flux, and we gave that sum's delta function a Gaussian's standard deviation of 1.2 meV, which is four spacings of the lower half of the modes. The modes have Bose–Einstein statistics, and the structure is frozen at every temperature. Anharmonicity, the long free paths of sound waves, any electrons' heat and a film's interfaces are left out.", "known_error": "It usually reads low, and it failed its check on films. For about 55 bulk oxide glasses at room temperature, it gave a median 0.8 of the measured value, and 0.65 to 1.1 for eight in ten. About a quarter of those were measured as diffusivities, which we multiplied by our own heat capacities. For 19 oxide and nitride films the median was 0.8 too, but that range was 0.5 to 1.6, and it predicted the changes between one laboratory's films no better than assuming none. In–Zn and In–Ga–Zn oxides read 0.45 to 0.75, and no oxide of Hf or Zr could be checked. Other temperatures are nearly unchecked, and the cold values can be much lower still, as Si₃N₄'s was at 100 K.", "at_300_k_w_per_m_k": 0.712, "along_x_y_and_z_at_300_k_w_per_m_k": [0.662, 0.732, 0.743], "by_temperature_w_per_m_k": {"100 K": 0.371, "150 K": 0.505, "200 K": 0.598, "250 K": 0.664, "300 K": 0.712, "400 K": 0.775, "500 K": 0.814, "600 K": 0.838}}, "dielectric_response": {"method": "Perturbation theory in r²SCAN+rVV10 by our DFT code, on a shifted 2×2×2 mesh, with the ions' part from the harmonic modes at Γ. One soft mode can dominate that part in a cell.", "known_error": "These weren't themselves checked against measurements. In 356 oxide cells both constants were a median 2% above those of a method in VASP, whose static constant erred by about 25% against measured oxides. That one was 1.6 to 1.8 times too high for five of nine films with much La or Zr, and only 0.4 to 0.6 of the four highest measured constants, those of Nb₂O₅, SrTa₂O₆, LaLuO₃ and a bismuth borate.", "electronic_dielectric_constant": 2.86, "static_dielectric_constant": 10.2, "mean_born_charges_e": {"La": 3.94, "Mg": 2.01, "O": -1.88, "Si": 3.14}}, "run_times": ["r²SCAN+rVV10 relaxation, perturbation theory with a field and Allen–Feldman sums in our DFT code (103 atoms): 527 s on 16 vCPUs (AMD EPYC)."]}